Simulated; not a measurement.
{"formula": "Ba5Bi2O10", "space_group": "Cc", "property": "point defect", "of": {"defect": "Bi on Ba's site", "site_is_one_of": [["Ba", "4a", 0, 0.0088, 0], ["Ba", "4a", 0.0223, 0.0145, 0.7442], ["Ba", "4a", 0.0226, 0.3175, 0.8951], ["Ba", "4a", 0.0475, 0.3409, 0.3507], ["Ba", "4a", 0.505, 0.1685, 0.6235]]}, "method": {"name": "r²SCAN supercell at one k-point, searched from several starting structures in PBEsol, corrected for its size, and set against HSE06's band edges", "program": "VASP 6.6.1, with our DFT code for the band edges and the permittivity, and pydefect 0.10.1 for the correction"}, "notes": ["Only the nearest neighbours are listed, so longer bonds may be left out.", "The remaining notes are on the crystal's structure and ground state.", "The gap in r²SCAN is typically 20 to 30% too narrow, by our tests."], "caution": "Some of these results are doubtful; see the notes after them.", "values": {"stable_charges": null, "transition_levels": null, "formation_energy_with_fermi_level_at_valence_band_top_eV": null, "formation_energy_with_fermi_level_in_mid_gap_eV": null}, "structure": {"cell": {"a": 6.254, "b": 10.869, "c": 18.474, "beta": 88.55}, "sites": [["Ba", "4a", 0, 0.0088, 0], ["Ba", "4a", 0.0223, 0.0145, 0.7442], ["Ba", "4a", 0.0226, 0.3175, 0.8951], ["Ba", "4a", 0.0475, 0.3409, 0.3507], ["Ba", "4a", 0.505, 0.1685, 0.6235], ["Bi", "4a", 0.0241, 0.3473, 0.7042], ["Bi", "4a", 0.4951, 0.1716, 0.0416], ["O", "4a", 0.0899, 0.4811, 0.2439], ["O", "4a", 0.182, 0.2136, 0.4779], ["O", "4a", 0.2532, 0.3829, 0.6112], ["O", "4a", 0.2119, 0.2353, 0.0032], ["O", "4a", 0.2562, 0.2541, 0.7586], ["O", "4a", 0.2699, 0.1843, 0.2745], ["O", "4a", 0.3157, 0.067, 0.1256], ["O", "4a", 0.4463, 0.4184, 0.3729], ["O", "4a", 0.5182, 0.0174, 0.9781], ["O", "4a", 0.4655, 0.3077, 0.132]], "relaxed_in": "r²SCAN", "starting_structure": "a guess, made by putting other elements into another crystal's structure, and relaxing or resizing it with learned potentials"}, "ground_state": {"method": "r²SCAN", "program": "our DFT code", "energy_above_hull_meV_per_atom": 5, "magnetic_order": "none"}, "notes_on_the_results": {"notes": ["Charges from +3 to −1 were calculated, in a supercell of 102 atoms whose images lie 10.8 Å apart. There, at one mean-value k-point, away from Γ, VASP relaxed 20 defect structures with PBEsol, and then, with r²SCAN, the best at each charge that the defect held. A relaxation stops, often at its first step in the second functional, once it is predicted to gain under 4 meV more in the first or 8 meV in the second, and that gain is counted. One that runs out of steps may have up to 50 meV left. The size correction (after Kumagai and Oba) uses a static permittivity of 18 to 23 by axis. Of the five sites that Ba has, only three were calculated.", "The band edges are HSE06's, by our DFT code, 2.8 eV apart. Aligned by the mean electrostatic potential, HSE06's valence-band top lies 0.71 eV below r²SCAN's, and its conduction-band bottom 0.28 eV above r²SCAN's, whose gap is 1.80 eV with the supercell's settings. These values leave out spin–orbit coupling, which widens the ground state's gap by 0.02 eV. Unless it is said below, a deep level stays put while those edges move, so its depth changes by that edge's shift.", "The defect's levels aren't settled, since at a charge of +2 a run didn't finish or didn't settle.", "The study goes on without counting those runs of the defect, so none of the numbers below is settled. That leaves no calculated state at a charge of +2, though one there may be stable. It may lie far lower, so any formation energy below may be far too high, and any charge beyond those that were calculated is a guess. As the Fermi level rises through the gap, the defect's charge goes from +1 to −1. (+1/−1) lies 1.96 eV above the valence-band top and 0.83 eV below the conduction-band bottom. It takes more than one electron at once, but there the charge 0 lies 0.01 eV higher, so near that a negative U isn't shown.", "At a charge of +1, it has 4 O at 2.07 to 2.40 Å, where Ba had 5 O at 2.51 to 3.05 Å (of which 2 O are now 3.21 to 3.73 Å away), and lies 0.5 Å off the site. At a charge of −1, it has 4 O at 2.07 to 2.85 Å, where Ba had 5 O at 2.51 to 3.05 Å (of which 1 O is now 3.07 Å away), and lies 0.5 Å off the site, and one O atom has moved 1.2 Å off its site.", "Formation energy, not settled: 0.95 eV with the Fermi level in mid-gap (−0.44 eV at the valence-band top and 0.69 eV at the conduction-band bottom), with chemical potentials, counted from the elements at 0 K, of −2.54 eV for Bi and −4.49 eV for Ba, in equilibrium with solid BaO from the Materials Project, solid Ba₄Bi₂O₉ (structure by analogy) and solid Ba₂BiO₄ (structure by analogy). By these energies the crystal can't form from O₂ at 1000 K and 1 bar (−1.10 eV for O), so, of the growths that its competing phases allow, the one that needs the least of that gas is taken, whether or not it is the best. Where the energy is below zero, the defect would form until it had moved the Fermi level. These energies put the crystal 5 meV per atom above its competing phases of other formulas, which is within the functional's error, so it is taken as level with them, which narrows the chemical potentials' range or fixes them.", "At a charge of −1 the defect can capture a hole from the valence-band top, which frees 1.95 eV. Its luminescence isn't settled, since its levels aren't, so these numbers are only for information. The atoms then move, by 14.5 amu^½ Å in mass-weighted distance, and give 1.09 eV to phonons, so the emission peaks at 0.86 eV. Of that relaxation, 0.19 eV is the correction for the cell's size, mostly for the ions' polarisation beyond it. The motion and its forces are only those within the cell. By the forces that set off that motion, the phonons' mean energy is 25 meV, and so the Huang–Rhys factor is 43. That makes the band 0.39 eV wide at half its height in the cold, and 0.58 eV at 300 K. The two states' parabolas cross 0.17 eV up, which is the classical barrier to capture without light. Any error in HSE06's gap passes into these energies. This capture is at the level (0/−1), 1.95 eV above the valence-band top and 0.84 eV below the conduction-band bottom. That isn't among the levels above, since the state at a charge of 0 misses being stable by 0.01 eV where it comes nearest. In that state, with one unpaired electron and 82% of the atoms' spin on four O and one Bi, it has 4 O at 2.09 to 2.44 Å, where Ba had 5 O at 2.51 to 3.05 Å (of which 2 O are now 3.17 to 3.67 Å away), and lies 0.4 Å off the site, and 2 O atoms have moved 0.8 Å off their sites.", "At a charge of +3 and +2 at least one starting structure didn't settle, or rearranged the whole cell, and is left out. It didn't settle on every site, so a lower one may have been missed.", "The remaining notes are on the crystal's structure and ground state.", "The crystal's relaxation moved far from the starting structure."], "on_the_method": {"known_error": "This sort of defect wasn't checked systematically, but donors' levels deeper than 0.1 eV were 0.4 eV from measured ones on average, and anion vacancies' 0.6 eV; formation energies were 0.5 eV off for Schottky and Frenkel pairs, nearly all in halides, and a like calculation of neutral oxygen vacancies was 0.8 eV off."}}, "run_times": {"this_property": ["Our DFT code, r²SCAN single point (34 atoms, 16 k-points): 43 s on 4 vCPUs (Intel Xeon).", "Our DFT code, HSE06 single point with band energies (34 atoms, 16 k-points, bands at 1 k-point): 4.3 min on 32 vCPUs (Intel Xeon).", "Our DFT code, r²SCAN single point with band energies (34 atoms, 30 k-points, bands at 4 k-points): 26 s on 16 vCPUs (Intel Xeon).", "Our DFT code, r²SCAN DFPT Γ-point phonons, permittivity and Born charges with their ground state (34 atoms, 30 k-points, further k-points of its own for the field's response): 3.1 min on 16 vCPUs (AMD EPYC).", "pydefect, finite-size charge corrections, 16 runs: 2 to 5 s each on 4 vCPUs, summing to 51 s.", "Its runs, timed or not, include those on the perfect crystal, and any on an element, but not those behind its hull of competing phases."]}}